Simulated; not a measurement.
{"formula": "K2Ca2NpO6", "space_group": "C2/m", "property": "Bader charges", "method": {"name": "r²SCAN+U (U = 1 eV on Np), with Bader's analysis of the density", "program": "our DFT code", "known_error": "In our tests on over 100 crystals, our DFT code's and VASP's mean charges of an element differed by 0.01 e in the median, and by about 0.3 e at most, in perchlorates, where our DFT code's match a calculation with all the electrons."}, "notes": ["A Bader charge is not an oxidation state: in a salt it's usually smaller, and in an alloy it also counts how the atoms share the space.", "Our own script averages the atoms' charges, and gives any maximum of the density on a bond between two like atoms of a non-metal or metalloid to those atoms.", "The values leave out spin–orbit coupling.", "The remaining notes are on the crystal's structure and ground state.", "The ground state's moments on neptunium are the spins alone, without the orbital moments that spin–orbit coupling brings. The real moments on neptunium, and their order, may be quite different, or they may vanish.", "With spin–orbit coupling a gap in r²SCAN+U is usually too narrow, so it needn't be nearer the real one than the gap without.", "r²SCAN+U can choose the wrong magnetic order, or give one to a crystal that really has none."], "caution": "The crystal's structure or ground state is in some doubt; see the notes after the results.", "values": {"mean_charges_e": {"K": 0.84, "Ca": 1.56, "Np": 2.74, "O": -1.26}, "mean_basin_volumes_Å3": {"K": 20.2, "Ca": 12.1, "Np": 14.3, "O": 17.3}}, "structure": {"cell": {"a": 5.996, "b": 10.153, "c": 6.561, "beta": 108.52}, "sites": [["K", "4g", 0, 0.1748, 0], ["Ca", "4h", 0, 0.3362, 0.5], ["Np", "2c", 0, 0, 0.5], ["O", "4i", 0.2282, 0, 0.3212], ["O", "8j", 0.2063, 0.1525, 0.6774]], "relaxed_in": "r²SCAN+U (U = 1 eV on Np)", "starting_structure": "a calculated one from the Alexandria database"}, "ground_state": {"method": "r²SCAN+U", "program": "our DFT code", "energy_above_hull_meV_per_atom": 22, "magnetic_order": "ferromagnetic", "kind_of_order_is_decided_in_this_method": false}, "notes_on_the_results": {"notes": ["The basins leave out 3% of the cell, where the density is under 0.001 electrons per bohr³.", "The remaining notes are on the crystal's structure and ground state.", "The magnetic order is undecided, since the lowest states are too close to rank with confidence."]}, "run_times": {"this_property": ["Our DFT code, r²SCAN+U single point with Bader charges (11 atoms, 240 k-points, spin-polarised): 10 s on 16 vCPUs (AMD EPYC)."]}}